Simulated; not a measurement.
{"material": "amorphous SiO₂/largely crystalline HfO₂ with an oxide layer of Pm", "family": "dipole layers between amorphous silica and largely crystalline hafnia", "design": {"dopant": "Pm", "codopant": null, "share": 50}, "added_cations_1e14_per_cm2": {"Pm": 7.26}, "method": "Learned potentials made this structure. NEP89 quenched the two films, and PET-MAD relaxed them, and then, with every mass set to 25 u, melted the middle of the stack at 5000 K, held it at 3200 K for 4.5 ps, cooled it to 1400 K in 9 ps and then to 100 K, and relaxed it. r²SCAN in our DFT code at 500 eV (PAW, Γ point, dipole correction) then relaxed it for up to 12 steps, towards 0.12 eV/Å. Atoms tagged 0 stayed where the potentials put them, and those tagged 2 moved as one body. The undoped stacks' and crystalline oxides' values were calculated beforehand in our DFT code, with the same PAW files. A threshold shift is the vacuum step of a blank, which is the same stack with a layer of HfO₂, less this stack's. The learned potential is poor for open 4f shells, so it melted La in place of Pm, and only the DFT relaxation tells the two apart. There Pm is trivalent, with its 4f electrons held in the core, so their levels are left out of the gap.", "check_against_measurements": "This method missed its check: for six elements, differences between mean shifts were 0.32 V off, where 0.25 was allowed and predicting no change gives 0.44. That supports a large change's direction, and not its size. The other quantities are unchecked. No measured shift was compared for Pm.", "limits": "There is no silicon channel, gate metal or fixed charge, and the layer was put at the interface by hand. The potentials have no explicit long-range electrostatics. PET-MAD's energies favour large dipoles more than r²SCAN's do, so it probably exaggerates differences between layers. The slab's free faces can set its gap. The melt's height is fixed by an assumed volume for each oxide, which the added thickness mostly repeats.", "note": "This is one small glass. Its step scatters from glass to glass by 0.6 to 1.2 V, depending on the layer, so only the mean of many is a prediction. A state's shares are as our DFT code divides it among the atoms, and another division would give other shares.", "caution": "Some of these results are doubtful; see the notes after them.", "zero_of_the_shifts": "The blank only adds HfO₂ to HfO₂, which should shift nothing, yet its vacuum step lies 0.26 ± 0.05 V from that of the stack with no layer, for an unknown cause. So the zero of these shifts is unsure by about that much, and those from the blank were mostly more negative than the measured ones.", "threshold_shift_of_all_cells_V": {"mean": -0.532, "standard_error": 0.08, "cells": 127, "mean_from_the_stack_with_no_layer": -0.267}, "r2SCAN": {"vacuum_step_hafnia_less_silica_eV": -0.633, "slab_gap_eV": 4.483, "highest_filled_state_shares": {"O": 0.96, "Si": 0.0, "Hf": 0.04, "Pm": 0.0}, "lowest_empty_state_shares": {"O": 0.5, "Si": 0.03, "Hf": 0.35, "Pm": 0.11}, "threshold_shift_V": -0.538, "largest_force_left_eV_per_angstrom": 0.474, "dopants": {"Pm": {"effective_coordination_number": 5.12, "oxygen_bond_angstrom": 2.339, "share_of_its_oxygens_on_Si": 0.41, "share_of_its_oxygens_on_Hf": 0.55}}, "Si_O_Si_bridges": 42, "oxygens_on_one_Si": 12, "O_O_bonds": 0}, "structure_from_the_learned_potentials": {"cell_angstrom": [10.5, 10.5, 29.0], "elements": "O O O O O Si Si O O O O O O O Si O O Si O O O Si Si Si Si O O Si O O O Si O Si O O O O O O O Si O O O Si O Si O O Si Si O O Si O Si O O Si Si O O O Si O Si O O Si O Si Hf Hf Hf Hf Hf O O O O Hf O O Hf O Hf Hf Hf O O O O Hf O Hf O O O O O O O O O O O O O O O Hf Hf O Hf O Hf O O O Hf O Hf O O O O Hf O Hf O Hf Hf Hf O O O O O O O O O Hf Pm O O Pm O Pm O O O Pm Pm O O O Pm O O Pm Pm O", "tags": "11101111001111100001111010001011000001101101100001000001001011000110000121212121212221212211122211122221221121121221221211112211111121221221221111111111111111111111", "positions_angstrom": [[4.012, 8.253, 12.595], [2.49, 7.745, 10.382], [1.977, 4.717, 10.08], [6.349, 4.383, 5.69], [6.916, 8.893, 9.324], [2.628, 7.635, 11.989], [1.479, 5.134, 11.609], [7.877, 4.631, 10.712], [3.03, 7.819, 6.042], [0.044, 4.913, 8.421], [10.249, 0.335, 9.812], [0.947, 1.909, 14.372], [7.824, 9.689, 11.793], [7.609, 7.218, 11.312], [4.366, 7.92, 14.229], [4.617, 9.996, 6.211], [5.6, 1.878, 5.696], [1.66, 4.864, 8.477], [2.139, 3.711, 7.445], [2.707, 6.033, 12.276], [5.682, 5.089, 11.39], [6.637, 3.671, 11.23], [2.483, 8.961, 9.339], [7.954, 4.515, 5.954], [6.892, 5.936, 10.617], [3.749, 8.804, 8.391], [10.024, 2.492, 7.376], [2.183, 3.877, 5.824], [6.249, 2.651, 10.04], [4.959, 3.397, 7.77], [3.471, 1.089, 12.274], [1.478, 3.428, 14.208], [3.728, 3.622, 5.394], [8.817, 10.15, 6.09], [9.662, 0.844, 5.359], [1.021, 2.878, 5.228], [1.15, 9.013, 8.389], [6.517, 2.927, 12.624], [6.421, 6.374, 9.144], [2.187, 6.271, 7.882], [0.152, 6.017, 11.748], [2.78, 1.286, 10.812], [5.723, 0.973, 8.169], [9.426, 8.478, 9.886], [2.62, 10.295, 10.201], [6.803, 7.678, 8.241], [1.872, 5.429, 5.415], [10.202, 9.527, 8.873], [5.679, 7.827, 7.072], [6.664, 0.952, 14.335], [5.149, 3.364, 6.142], [10.038, 2.383, 5.748], [9.385, 9.998, 7.592], [8.171, 4.303, 7.57], [5.798, 0.552, 6.587], [3.779, 2.055, 9.766], [9.48, 3.697, 8.318], [8.848, 3.365, 5.208], [1.344, 2.005, 10.806], [4.233, 8.568, 6.877], [7.953, 8.684, 10.576], [9.498, 2.902, 9.737], [7.244, 10.468, 6.207], [8.555, 5.945, 5.438], [9.135, 7.288, 6.157], [1.388, 3.894, 12.659], [5.131, 2.28, 8.926], [8.223, 7.359, 7.516], [0.26, 7.228, 6.335], [1.817, 6.752, 6.37], [8.934, 8.699, 5.356], [10.228, 1.738, 10.634], [1.057, 1.491, 23.356], [4.855, 5.055, 19.66], [3.651, 3.241, 22.271], [10.374, 5.107, 19.641], [8.9, 6.741, 22.247], [3.973, 3.233, 20.165], [2.535, 4.99, 21.975], [6.954, 1.46, 18.048], [7.78, 4.992, 21.963], [2.673, 10.37, 18.389], [5.022, 3.245, 23.744], [7.464, 10.235, 23.781], [6.316, 1.49, 23.367], [8.995, 4.994, 18.076], [3.652, 6.743, 22.268], [6.868, 3.557, 17.252], [8.898, 10.241, 22.246], [2.208, 3.239, 23.792], [2.972, 0.459, 16.289], [9.63, 7.334, 15.304], [6.654, 5.533, 17.125], [6.317, 4.991, 23.364], [10.266, 3.241, 23.722], [1.061, 4.988, 23.358], [10.346, 9.883, 14.511], [8.27, 10.177, 16.443], [1.872, 1.733, 18.792], [5.061, 1.497, 21.785], [5.062, 8.491, 21.784], [7.465, 6.741, 23.778], [2.207, 6.741, 23.784], [3.816, 10.145, 20.153], [7.781, 8.49, 21.96], [10.309, 1.494, 21.766], [6.572, 8.537, 18.068], [9.645, 3.232, 20.131], [10.309, 8.495, 21.768], [3.836, 6.821, 20.144], [4.357, 1.235, 18.177], [6.318, 8.488, 23.362], [0.052, 8.444, 19.604], [7.465, 3.242, 23.78], [1.06, 8.492, 23.355], [6.349, 10.268, 19.906], [3.65, 10.244, 22.267], [5.021, 10.244, 23.739], [6.306, 3.582, 19.244], [2.206, 10.242, 23.788], [9.893, 8.985, 16.249], [9.084, 6.709, 20.097], [5.478, 1.676, 19.706], [9.098, 8.343, 18.151], [10.268, 6.742, 23.722], [5.021, 6.743, 23.744], [1.156, 10.082, 19.801], [5.106, 8.506, 19.651], [5.356, 3.024, 16.135], [10.034, 3.666, 16.892], [3.899, 5.084, 17.896], [7.658, 6.728, 18.349], [8.898, 3.242, 22.248], [0.093, 1.469, 19.597], [2.533, 1.493, 21.972], [10.309, 4.989, 21.77], [9.161, 10.354, 19.966], [2.536, 8.495, 21.974], [5.059, 4.996, 21.785], [3.013, 3.593, 14.744], [10.265, 10.247, 23.721], [7.78, 1.49, 21.969], [1.088, 6.796, 19.307], [7.805, 10.151, 18.474], [5.537, 0.306, 16.221], [9.478, 1.657, 12.04], [6.307, 6.602, 19.742], [8.968, 1.393, 14.218], [5.173, 6.542, 14.346], [2.16, 10.366, 14.22], [1.07, 8.987, 17.472], [9.955, 1.848, 17.706], [3.014, 7.923, 15.124], [2.565, 6.918, 17.332], [9.827, 7.647, 13.061], [8.323, 3.236, 15.888], [5.149, 9.335, 14.456], [1.434, 8.462, 12.697], [5.804, 0.279, 12.502], [0.575, 4.269, 15.287], [1.036, 4.344, 18.14], [3.034, 3.024, 17.232], [5.076, 4.353, 14.107], [3.868, 8.681, 18.024]]}, "structure_after_r2SCAN": {"cell_angstrom": [10.5, 10.5, 29.0], "elements": "O O O O O Si Si O O O O O O O Si O O Si O O O Si Si Si Si O O Si O O O Si O Si O O O O O O O Si O O O Si O Si O O Si Si O O Si O Si O O Si Si O O O Si O Si O O Si O Si Hf Hf Hf Hf Hf O O O O Hf O O Hf O Hf Hf Hf O O O O Hf O Hf O O O O O O O O O O O O O O O Hf Hf O Hf O Hf O O O Hf O Hf O O O O Hf O Hf O Hf Hf Hf O O O O O O O O O Hf Pm O O Pm O Pm O O O Pm Pm O O O Pm O O Pm Pm O", "tags": "11101111001111100001111010001011000001101101100001000001001011000110000121212121212221212211122211122221221121121221221211112211111121221221221111111111111111111111", "positions_angstrom": [[4.298, 8.2, 12.338], [2.541, 7.678, 10.319], [2.038, 4.719, 10.049], [6.349, 4.383, 5.69], [6.928, 8.912, 9.287], [2.847, 7.626, 11.908], [1.6, 5.183, 11.575], [7.859, 4.652, 10.648], [3.03, 7.819, 6.042], [0.044, 4.913, 8.421], [10.226, 0.336, 9.804], [1.203, 2.225, 14.614], [7.854, 9.764, 11.72], [7.647, 7.253, 11.283], [4.668, 8.183, 13.972], [4.617, 9.996, 6.211], [5.6, 1.878, 5.696], [1.66, 4.864, 8.477], [2.139, 3.711, 7.445], [2.904, 6.014, 12.23], [5.677, 5.184, 11.332], [6.596, 3.744, 11.172], [2.483, 8.939, 9.337], [7.954, 4.515, 5.954], [6.924, 5.996, 10.587], [3.749, 8.804, 8.391], [10.024, 2.492, 7.376], [2.183, 3.877, 5.824], [6.175, 2.65, 10.065], [4.959, 3.397, 7.77], [3.626, 1.153, 12.162], [1.687, 3.7, 14.139], [3.728, 3.622, 5.394], [8.817, 10.15, 6.09], [9.662, 0.844, 5.359], [1.021, 2.878, 5.228], [1.15, 9.013, 8.389], [6.422, 3.088, 12.593], [6.413, 6.38, 9.122], [2.187, 6.271, 7.882], [0.336, 6.137, 11.754], [2.803, 1.266, 10.762], [5.723, 0.973, 8.169], [9.439, 8.475, 9.89], [2.609, 10.257, 10.22], [6.803, 7.678, 8.241], [1.872, 5.429, 5.415], [10.202, 9.527, 8.873], [5.679, 7.827, 7.072], [7.11, 1.116, 14.283], [5.149, 3.364, 6.142], [10.038, 2.383, 5.748], [9.385, 9.998, 7.592], [8.171, 4.303, 7.57], [5.798, 0.552, 6.587], [3.702, 2.036, 9.638], [9.48, 3.697, 8.318], [8.848, 3.365, 5.208], [1.35, 1.954, 10.814], [4.233, 8.568, 6.877], [7.949, 8.721, 10.549], [9.506, 2.904, 9.732], [7.244, 10.468, 6.207], [8.555, 5.945, 5.438], [9.135, 7.288, 6.157], [1.549, 3.879, 12.534], [5.098, 2.267, 8.905], [8.223, 7.359, 7.516], [0.26, 7.228, 6.335], [1.817, 6.752, 6.37], [8.934, 8.699, 5.356], [10.227, 1.733, 10.636], [1.778, 2.019, 22.933], [5.617, 5.565, 19.212], [4.372, 3.769, 21.848], [11.062, 5.605, 19.212], [9.62, 7.269, 21.825], [4.628, 3.763, 19.733], [3.256, 5.518, 21.552], [7.367, 1.88, 17.432], [8.501, 5.52, 21.54], [3.272, 10.861, 17.984], [5.743, 3.773, 23.322], [8.185, 10.764, 23.358], [7.037, 2.018, 22.944], [9.677, 5.52, 17.668], [4.373, 7.271, 21.845], [7.302, 3.992, 16.734], [9.618, 10.769, 21.824], [2.929, 3.767, 23.369], [3.591, 0.74, 15.897], [9.934, 7.644, 15.064], [7.214, 5.992, 16.928], [7.038, 5.519, 22.942], [10.987, 3.769, 23.3], [1.782, 5.517, 22.935], [10.836, 10.124, 14.152], [8.993, 10.548, 16.011], [2.336, 2.167, 18.153], [5.782, 2.025, 21.363], [5.783, 9.019, 21.361], [8.186, 7.269, 23.356], [2.928, 7.27, 23.362], [4.554, 10.735, 19.719], [8.502, 9.018, 21.537], [11.03, 2.022, 21.343], [7.257, 9.154, 17.598], [10.326, 3.747, 19.729], [11.03, 9.023, 21.345], [4.562, 7.361, 19.666], [4.883, 1.747, 17.714], [7.039, 9.017, 22.94], [0.731, 8.945, 19.212], [8.186, 3.77, 23.358], [1.781, 9.02, 22.932], [7.102, 10.832, 19.477], [4.371, 10.772, 21.844], [5.742, 10.772, 23.316], [6.944, 3.983, 18.783], [2.927, 10.77, 23.366], [10.512, 9.251, 15.91], [9.786, 7.217, 19.68], [6.05, 2.123, 19.25], [9.744, 8.892, 17.823], [10.988, 7.27, 23.299], [5.742, 7.271, 23.321], [1.857, 10.578, 19.465], [5.882, 9.063, 19.24], [5.736, 3.731, 15.642], [10.528, 3.988, 16.634], [4.494, 5.559, 17.565], [8.347, 7.254, 17.932], [9.619, 3.77, 21.825], [0.709, 1.92, 19.254], [3.254, 2.022, 21.55], [11.03, 5.518, 21.347], [9.848, 10.825, 19.628], [3.257, 9.023, 21.552], [5.78, 5.524, 21.362], [3.229, 3.936, 14.605], [10.986, 10.775, 23.298], [8.501, 2.019, 21.547], [1.779, 7.271, 18.927], [8.566, 10.854, 18.008], [5.943, 0.345, 16.028], [9.454, 1.684, 12.023], [7.038, 7.192, 19.364], [9.346, 1.57, 14.269], [5.566, 6.894, 14.249], [2.59, 10.597, 14.034], [1.72, 9.389, 17.154], [10.137, 2.098, 17.56], [3.346, 8.223, 14.925], [3.31, 7.436, 17.202], [10.107, 7.938, 12.87], [8.849, 3.586, 15.564], [5.258, 9.701, 14.089], [1.742, 8.519, 12.647], [6.176, 0.661, 12.447], [0.808, 4.759, 14.987], [1.645, 4.708, 17.722], [3.654, 3.554, 16.917], [5.09, 4.796, 13.736], [4.618, 9.239, 17.608]]}, "notes_on_the_results": {"known_limit": "Where our DFT code holds a lanthanide's 4f shell in the core, it uses pslibrary's PAW files with an added f projector. That projector was set by agreement with VASP, so a repeat in VASP isn't wholly independent. "}, "run_times": ["melt and quench of 2 cells with the learned potential PET-MAD, 64 runs (164 atoms): 2,072 to 5,028 s each on 4 vCPUs (AMD EPYC, Intel Xeon).", "r²SCAN relaxation in our DFT code, 128 runs (164 atoms): 156 to 1,005 s each on 16 vCPUs (AMD EPYC, Intel Xeon).", "HSE06 single point in our DFT code, 4 runs (164 atoms): 430 to 716 s each on 16 vCPUs (AMD EPYC, Intel Xeon)."]}